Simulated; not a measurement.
{"formula": "BaGd2O4", "space_group": "Pnma", "property": "lattice thermal conductivity", "of": {"temperature_K": 600}, "method": {"name": "the phonons' Boltzmann equation with three-phonon, four-phonon and isotope scattering but none by spins, and wave-like tunnelling between branches, on forces from r²SCAN", "program": "The DFT code, phono3py 4.13 and FourPhonon 1.3, with our own scripts for the force constants", "known_error": "In our test of r²SCAN near 300 K on 7 crystals with such strongly damped phonons, it was typically a factor of 1.4 from the measured value, and mostly too low. None of those was a metal or a magnet, or held hydrogen."}, "notes": ["The crystal is taken as perfectly ordered, and any mixing of its elements on one kind of site, as in a solid solution, would usually lower the conductivity, and greatly if their masses differ widely.", "The conductivity is a mean over directions, for the perfect lattice as it is at 0 K, whether or not that survives to this temperature.", "The force constants were fitted to the forces in 50 randomly displaced supercells, with Born charges found by perturbation theory with PBEsol, on the crystal as relaxed in that.", "The forces are those of the antiferromagnetic state that was calculated, at 0 K. Heat that the spins carry is left out, and so is their scattering of phonons. That scattering would lower the lattice's part, above all where the spins are disordered. In our test at 300 K, MnF₂, MnO and MnTe, and NiO and Fe₂O₃ with a U, came out at 0.7 to 1.4 times their measured conductivities, but Cr₂O₃ at 3.4 times.", "The strongest bonds set the cubic forces' share, which says little of a loosely held atom.", "The carriers' medians are weighted by the heat that each mode carries, and that of the free path needn't be the product of the other two. These medians follow whichever modes still carry the heat, so more scattering can raise them.", "The carriers' speed along a direction is only its part that way, and the figures that name no direction are of the mean.", "Branches are counted from the lowest at each wavevector.", "The phonons' mesh has 195 wavevectors, and a listed mode's share of the heat is that of all its equivalent wavevectors together. The modes nearest Γ also stand for the longer waves that the mesh misses, so their shares, and those of the lowest frequencies, depend on the mesh.", "Tunnelling between branches is in the conductivity, and is left out of the shares of the heat and of the medians. Tunnelling isn't calculated again for any figure in grains, with one isotope or without four-phonon scattering.", "The grains' walls are taken to scatter every phonon.", "The heat capacity and the diffusivity too are the vibrations' alone.", "Wavevectors q are in the reciprocal axes of the conventional cell.", "The remaining notes are on the crystal's structure and ground state.", "The gap in r²SCAN is typically 20 to 30% too narrow, by our tests.", "r²SCAN can choose the wrong magnetic order, or give one to a crystal that really has none."], "caution": "Some of these results are doubtful; see the notes after them.", "structure": {"cell": {"a": 10.499, "b": 3.514, "c": 12.26}, "sites": [["Ba", "4c", 0.2475, 0.25, 0.1484], ["Gd", "4c", 0.0759, 0.25, 0.3887], ["Gd", "4c", 0.0773, 0.25, 0.8898], ["O", "4c", 0.071, 0.25, 0.575], ["O", "4c", 0.2897, 0.25, 0.836], ["O", "4c", 0.3817, 0.25, 0.5187], ["O", "4c", 0.4826, 0.25, 0.2829]], "relaxed_in": "r²SCAN", "starting_structure": "a calculated one from the Materials Project"}, "values": {"conductivity_W_per_m_K": 2.4, "conductivity_by_axis_W_per_m_K": {"a": 1.9, "b": 3.6, "c": 1.7}, "isotopically_pure_conductivity_W_per_m_K": 2.4, "conductivity_in_100_nm_grains_W_per_m_K": 2.0, "lattice_thermal_diffusivity_mm2_per_s": 0.96, "isochoric_heat_capacity_MJ_per_m3_K": 2.47, "heat_carriers": {"median_free_path_nm": 12, "median_speed_km_per_s": 2.4, "median_lifetime_ps": 4.7, "percent_of_heat_capacity_that_carries_half_the_heat": 0.98}, "heat_carriers_along_the_best_direction": {"median_speed_km_per_s": 1.9, "median_lifetime_ps": 2.6, "percent_of_heat_capacity_that_carries_half_the_heat": 1.6}, "heat_carriers_along_the_worst_direction": {"median_speed_km_per_s": 1.9, "median_lifetime_ps": 9.7, "percent_of_heat_capacity_that_carries_half_the_heat": 0.22}, "frequency_below_which_heat_is_carried_cm-1": {"50%": 54, "90%": 131}, "percent_of_heat_by_frequency_cm-1": {"0 to 20": 5, "20 to 40": 26, "40 to 60": 25, "60 to 80": 11, "80 to 100": 10, "100 to 120": 9, "120 to 140": 6, "140 to 160": 2, "160 to 180": 2, "over 180": 5}, "percent_of_heat_by_branch": {"1": 17, "2": 21, "3": 14, "4": 4, "5": 5, "6": 1, "7 to 84": 39}, "modes_that_carry_the_most_heat": [{"branch": 3, "at": "q = (0, 1/13, 0)", "equivalent_wavevectors": 2, "frequency_cm-1": 41, "speed_km_per_s": 5.5, "lifetime_ps": 19, "percent_of_heat": 5.0}, {"branch": 3, "at": "q = (1/5, 1/13, 0)", "equivalent_wavevectors": 4, "frequency_cm-1": 48, "speed_km_per_s": 4.9, "lifetime_ps": 8.8, "percent_of_heat": 3.1}, {"branch": 2, "at": "q = (1/5, 1/13, 1/3)", "equivalent_wavevectors": 8, "frequency_cm-1": 38, "speed_km_per_s": 2.8, "lifetime_ps": 13, "percent_of_heat": 3.0}, {"branch": 2, "at": "q = (0, 1/13, 1/3)", "equivalent_wavevectors": 4, "frequency_cm-1": 33, "speed_km_per_s": 2.7, "lifetime_ps": 20, "percent_of_heat": 2.4}, {"branch": 2, "at": "q = (1/5, 1/13, 0)", "equivalent_wavevectors": 4, "frequency_cm-1": 28, "speed_km_per_s": 2.9, "lifetime_ps": 18, "percent_of_heat": 2.2}, {"branch": 3, "at": "q = (1/5, 0, 0)", "equivalent_wavevectors": 2, "frequency_cm-1": 30, "speed_km_per_s": 4.6, "lifetime_ps": 14, "percent_of_heat": 2.2}, {"branch": 1, "at": "q = (0, 0, 1/3)", "equivalent_wavevectors": 2, "frequency_cm-1": 24, "speed_km_per_s": 2.6, "lifetime_ps": 26, "percent_of_heat": 2.1}, {"branch": 2, "at": "q = (1/5, 0, 0)", "equivalent_wavevectors": 2, "frequency_cm-1": 17, "speed_km_per_s": 2.6, "lifetime_ps": 38, "percent_of_heat": 1.9}], "heat_capacity_weighted_anharmonic_linewidth_percent_of_frequency": 6.0, "cubic_forces_at_classical_thermal_displacements_percent_of_harmonic": 22, "four_phonon_percent_of_heat_carrying_phonons_scattering": 11, "tunnelling_percent_of_conductivity": 22}, "ground_state": {"method": "r²SCAN", "program": "dft", "energy_above_hull_meV_per_atom": 0, "magnetic_order": "antiferromagnetic"}, "notes_on_the_results": {"notes": ["The conductivity would be 10% higher without four-phonon scattering, and unchanged in the relaxation-time approximation.", "Our own correction for the longest sound waves, which phono3py's mesh samples poorly, gives 11% of the conductivity.", "At 600 K its phonons are strongly damped. Heat then also shifts their frequencies, which is left out, and can change the value by a third or more.", "A separate calculation of its harmonic spectrum, by frozen waves, found no imaginary mode at its own wavevectors.", "The remaining notes are on the crystal's structure and ground state.", "An estimate puts this formula's other structure higher. It rests on a stored DFT result in the DFT code's r²SCAN."]}, "run_times": {"this_property": ["Drawing of randomly displaced supercells: 2 s on 4 vCPUs (AMD EPYC).", "r²SCAN single point, 54 runs (spin-polarised): from 23 s (140 atoms, 1 k-point) to 1.8 min (140 atoms, 4 k-points) on 16 vCPUs (AMD EPYC), summing to 41 min.", "PBEsol single point (28 atoms, 24 k-points, spin-polarised): 63 s on 4 vCPUs (AMD EPYC).", "PBEsol single point (28 atoms, 108 k-points, spin-polarised): 32 s on 16 vCPUs (AMD EPYC).", "PBEsol relaxation (28 atoms, 24 k-points, spin-polarised, 6 steps): 30 s on 16 vCPUs (AMD EPYC).", "PBEsol single point with band energies, 3 runs (28 atoms, 108 k-points, spin-polarised): from 40 s (bands at 5 k-points) to 73 s (bands at 52 k-points) on 16 vCPUs (AMD EPYC), summing to 2.7 min.", "PBEsol DFPT permittivity and Born charges with their ground state (28 atoms, 24 k-points, 128-point k-mesh for the field's response in a reduced basis, spin-polarised): 8.4 min on 16 vCPUs (AMD EPYC).", "phono3py and FourPhonon, phonon Boltzmann transport with three-phonon scattering and randomly sampled four-phonon processes, after a fit of force constants to given forces (28 atoms, 195 three-phonon q-points): 6.1 min on 16 vCPUs (AMD EPYC).", "Together these used 16 vCPU-hours."]}}